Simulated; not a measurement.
{"step": "the O vacancy + H₂ → 2 H on its cations", "site": "a vacancy of O", "place": "1.2 Å into the amorphous Al₂O₃ from interface 1, bixbyite In₂O₃(001) under amorphous Al₂O₃", "stack": "amorphous Al₂O₃ on bixbyite In₂O₃(001)", "series": ["the reactions of one O vacancy (at O193, a vacancy of O) in a stack of amorphous Al₂O₃ on bixbyite In₂O₃(001), by the reagent", "the step the O vacancy + H₂ → 2 H on its cations, at the O vacancy of amorphous Al₂O₃ in a stack of amorphous Al₂O₃ on bixbyite In₂O₃(001), by its depth at interface 1, bixbyite In₂O₃(001) under amorphous Al₂O₃"], "model": "The clean cell has 230 atoms and is 10.2 × 10.2 Å in the plane. It repeats 15 Å of bixbyite In₂O₃ and 12 Å of amorphous Al₂O₃, with no vacuum. The periodic stack has 15 Å of bixbyite In₂O₃(001), at its own lattice, and 12 Å of amorphous Al₂O₃, with two abrupt interfaces and no hydrogen. The glass was melted and quenched between the crystal's faces, with springs to keep the crystal whole, on the learned potential NEP89, and then annealed on the learned potential PET-MAD, while a restraint kept the layers from polarising along the normal. This one was chosen from 8 that r²SCAN relaxed, by their energies, gaps, built-in fields and odd coordinations. r²SCAN aged it by keeping whichever of 140 local disturbances lowered it, and relaxed its atoms and its period. It is one model of many possible local structures. The disorder of so small a cell leaves a built-in field of about 0.5 V/nm in the film, in HSE06, which shifts its levels with depth.", "method": "Plane-wave PAW DFT in our DFT code, with waves that fade out about a cutoff of 510 eV and end at 561, the one k-point (¼, ¼, ¼) and 0.01 eV of Gaussian smearing. A model of springs sketched routes for this step, with its possible partners and the sides from which they meet. PET-MAD and another learned potential followed those, and proposed 4 routes. The meta-GGA r²SCAN took a single point at each one's top, and relaxed the ends of each, with all atoms free in a fixed lattice. It ran a climbing-image nudged elastic band of five inner images on 3 of them, and the one with about the lowest top is given, with a preference for the named bonds and for low ends. The screened hybrid HSE06 then relaxed that route's ends and band again. The values in the double range-separated hybrid HISS are single points on HSE06's structures. The values in r²SCAN+rVV10 and the GGA RPBE are single points on r²SCAN's structures. The periodic images of each stage's fitted dipole are removed by this study's own model of layered dielectrics. Every functional's start, top and end were solved with a search for lower electronic states. This is one step at one site of one model, and another mechanism can be lower. The energies have no vibrations, tunnelling or temperature.", "known_errors": "Against 10 measured activation energies of H₂'s reaction with dangling bonds and of the H's loss, with zero-point terms, HSE06 was 0.35 eV off on average (16% of their size). That missed our marks, but beat predicting no change between like cases. The others' mean misses were: HISS 0.36 eV (17%), r²SCAN 0.39 eV (18%). At the Si and Ge of a channel, its barriers counted from H₂ in the gas were on average 0.33 eV too low (21%), and its energies to free an H atom 0.48 eV too high (18%). Some of the measured barriers count from H₂ dissolved in the oxide, which could move that first error by 0.1 eV (6%) either way. Those are all in Si, SiGe, SiC or SiO₂, and no other material's, passivant's or step's energy was checked. In 162 cases drawn at random, a wider search from another seed found a top over 0.1 eV lower in r²SCAN for 11, by up to 1.05 eV (65% of its barrier). In 124 cases, VASP's r²SCAN barrier on the same structures differed by 0.01 eV on average (0.9%).", "notes": ["In HSE06 and r²SCAN the program warned that an end may lie above its minimum, which would make the barrier from it too low.", "In HSE06 the path passes a well of at least 0.38 eV, so it is more than one step, and only one of its tops was climbed.", "In HSE06 the path dips at least 0.27 eV under its start on that side of the top, so the barrier from that dip is higher.", "The two paths differ in whether In46–O117 changes, so some of the functionals' spread may come from that.", "In HSE06, HISS, r²SCAN, r²SCAN+rVV10 and RPBE the start has two electrons in the stack's own bands, or on atoms further from the site. Its energy then may depend on this thin cell, so no barrier or reaction energy uses it.", "In r²SCAN+rVV10 the top is lower with more unpaired spins than the path had, and has that state's energy, without a relaxation of its own."], "conventions": "The reaction energy is the end's less the start's. Each is this route's own local minimum, with the reactants or the products side by side, and their lowest form can lie well under it. Atoms keep their numbers in the clean stack, but for added ones and the site's own H, which follow those, and z runs across the layers. Each near atom is given in one periodic image, so a bond may cross the cell's edge. An IAO charge is an atom's charge in our DFT code's intrinsic atomic orbitals.", "bonds_in_HSE06": {"broken": ["In45–O194", "H231–H232"], "formed": ["In45–H232", "In46–O117", "Al127–O194", "Al140–O216", "Al147–H231"]}, "reverse_barrier_eV": {"HSE06": 1.15, "HISS": 1.39, "r²SCAN": 1.02, "r²SCAN+rVV10": 1.01, "RPBE": 0.86}, "paths": {"HSE06": {"distance_along_it_angstrom": [0.0, 1.15, 3.09, 4.42, 6.25, 7.73, 9.35], "uncorrected_energy_eV": [0.0, 0.01, 0.11, -0.27, 0.58, -0.58, -0.57], "lengths_angstrom": {"In45–O194": [2.14, 2.14, 2.43, 2.69, 2.93, 3.04, 3.11], "In45–H232": [4.07, 3.58, 3.73, 3.27, 2.34, 1.73, 1.74], "In46–O117": [2.68, 2.68, 2.57, 2.38, 2.4, 2.36, 2.37], "In48–H232": [3.23, 2.9, 2.83, 3.08, 2.8, 2.93, 3.13], "Al127–O194": [2.74, 2.75, 1.96, 1.8, 1.86, 1.87, 1.89], "Al140–O216": [2.78, 2.77, 2.34, 2.56, 2.06, 2.03, 2.03], "Al147–H231": [2.29, 2.3, 2.42, 2.61, 1.86, 1.63, 1.64], "Al151–H231": [2.65, 2.93, 3.03, 2.75, 3.16, 3.1, 2.89], "H231–H232": [0.75, 0.75, 0.75, 0.75, 0.86, 2.34, 2.45]}}, "r²SCAN": {"distance_along_it_angstrom": [0.0, 1.12, 2.78, 4.45, 6.52, 7.87, 9.53], "uncorrected_energy_eV": [0.0, 0.01, 0.07, 0.07, 0.66, -0.41, -0.37], "lengths_angstrom": {"In45–O194": [2.14, 2.14, 2.3, 2.44, 2.87, 3.03, 3.11], "In45–H232": [4.12, 3.6, 4.44, 3.83, 2.33, 1.73, 1.75], "In48–H232": [3.24, 2.86, 3.35, 2.77, 2.81, 2.9, 3.15], "Al127–O194": [2.77, 2.77, 2.13, 1.99, 1.88, 1.87, 1.89], "Al140–O216": [2.79, 2.79, 2.48, 2.26, 2.06, 2.03, 2.02], "Al147–H231": [2.28, 2.34, 2.39, 2.47, 1.88, 1.62, 1.64], "Al151–H231": [2.64, 2.92, 2.95, 3.0, 3.14, 3.14, 2.88], "H231–H232": [0.75, 0.75, 0.75, 0.75, 0.87, 2.32, 2.49]}}}, "hydrogen's_vibrations_in_r²SCAN": {"moving_atoms_with_all_others_held": ["H231", "H232"], "harmonic_modes_per_cm": {"start": [173, 409, 467, 540, 713, 4215], "top": ["188i", 613, 755, 849, 1090, 2294], "end": [570, 703, 718, 821, 1654, 1709]}, "zero_point_energy_to_add_eV": {"barrier": {"H": -0.057, "D": -0.04}, "reverse_barrier": {"H": -0.035, "D": -0.025}, "reaction_energy": {"H": -0.021, "D": -0.015}}}, "rates": {"about": "Estimates as (kT/h) exp(−barrier/kT), with any zero-point term above, and with no entropy or tunnelling. They are for atoms that already lie as at that end, so the supply of a reactant isn't in them. A barrier under 0.15 eV has none, nor has a path with no top between its ends, or an end that is held or that lies over a dip. The isotope ratio is from the harmonic partition functions of the modes above. An error of 0.1 eV is a factor of 18 at 125 °C, and of 6 at 400 °C.", "reverse at 125 °C": {"log10_per_second": {"HSE06": -1.2, "HISS": -4.2, "r²SCAN": 0.5, "r²SCAN+rVV10": 0.6, "RPBE": 2.5}, "spread_in_decades": 6.7, "rate_over_that_with_D_for_every_moving_H": 1.5}, "reverse at 400 °C": {"log10_per_second": {"HSE06": 4.8, "HISS": 3.0, "r²SCAN": 5.8, "r²SCAN+rVV10": 5.8, "RPBE": 7.0}, "spread_in_decades": 4.0, "rate_over_that_with_D_for_every_moving_H": 1.4}}, "electrons_in_HSE06": {"gap of bixbyite In₂O₃, eV": 2.6, "start": {"iao_charges": {"H231": 0.03, "H232": 0.07, "Al147": 1.32, "Al151": 1.29, "In48": 1.2}}, "top": {"iao_charges": {"H231": -0.09, "H232": 0.08, "Al147": 1.26, "Al151": 1.31, "In48": 1.18}, "localised orbitals over the valence edge of bixbyite In₂O₃": [{"eV": 2.64, "spin": "both", "filling": 1.0, "largest_shares": {"In45": 0.25, "H232": 0.15, "O97": 0.1, "H231": 0.08}}]}, "end": {"iao_charges": {"H231": -0.26, "H232": -0.19, "Al147": 1.11, "Al151": 1.32, "In48": 1.25}, "localised orbitals over the valence edge of bixbyite In₂O₃": [{"eV": 0.67, "spin": "both", "filling": 1.0, "largest_shares": {"H232": 0.34, "H231": 0.12, "O194": 0.1, "O97": 0.09}}]}}, "ends_in_HSE06": {"start": [{"atom": "H231", "bonds_angstrom": {"H232": 0.755}}, {"atom": "H232", "bonds_angstrom": {"H231": 0.755}}, {"atom": "Al147", "bonds_angstrom": {"O119": 1.751, "O120": 1.774, "O114": 1.824, "O178": 1.856}, "bond_angles_degrees": [86.8, 87.0, 94.2, 105.8, 137.1, 160.0]}, {"atom": "Al151", "bonds_angstrom": {"O190": 1.727, "O115": 1.736, "O172": 1.738, "O227": 1.794}, "bond_angles_degrees": [99.8, 101.8, 105.0, 112.9, 113.0, 122.6]}, {"atom": "In48", "bonds_angstrom": {"O100": 2.058, "O172": 2.094, "O97": 2.116, "O114": 2.261, "O206": 2.292}}], "end": [{"atom": "H231", "bonds_angstrom": {"Al147": 1.638}}, {"atom": "H232", "bonds_angstrom": {"In45": 1.745}}, {"atom": "Al147", "bonds_angstrom": {"H231": 1.638, "O120": 1.832, "O119": 1.842, "O178": 1.923, "O114": 1.972}}, {"atom": "Al151", "bonds_angstrom": {"O190": 1.717, "O115": 1.727, "O172": 1.752, "O227": 1.814}, "bond_angles_degrees": [96.2, 96.6, 108.2, 113.7, 115.5, 123.2]}, {"atom": "In48", "bonds_angstrom": {"O172": 2.082, "O100": 2.105, "O97": 2.163, "O114": 2.164, "O206": 2.275}}]}, "near_atoms_in_HSE06_angstrom": {"start": {"H232": [-0.32, -0.99, 1.22], "H231": [-0.07, -0.58, 0.64], "Al147": [-2.15, 0.34, 0.92], "In45": [1.2, 0.77, -2.11], "O114": [-2.44, -0.54, -0.65], "O188": [0.87, 2.14, 1.22], "In48": [-1.12, -2.02, -1.74], "O190": [2.0, -0.67, -0.58], "Al151": [1.78, -2.32, -0.1], "O119": [-2.23, 2.05, 0.54], "Al138": [0.41, 1.27, 2.66], "O178": [-1.34, 0.85, 2.52], "O172": [0.48, -3.1, -0.95], "O115": [1.89, -2.3, 1.63], "Al121": [-0.71, 3.02, 0.36], "O194": [0.0, 2.21, -1.07], "O97": [-0.08, -0.71, -3.04], "Al127": [2.28, 2.78, 0.35], "O110": [1.2, -0.19, 3.41], "O120": [-3.19, -0.87, 1.69], "Al130": [3.54, 0.07, -0.15], "O206": [-2.62, -3.21, -0.48], "Al143": [-3.71, -1.83, 0.21], "O103": [-2.36, 1.62, -3.16], "In42": [-1.02, 3.25, -2.55], "O86": [0.42, 2.02, -3.73], "O197": [-1.31, -1.68, 3.84], "O227": [3.18, -3.12, -0.88], "O117": [-1.57, 4.37, -0.66], "Al160": [-3.81, 2.87, 0.82], "Al158": [-2.69, 1.66, 3.49], "O100": [-2.07, -3.01, -3.28], "O216": [2.36, 4.2, -0.65], "O183": [-4.16, 1.96, 2.42], "In44": [1.77, -4.51, -2.11], "In46": [-3.34, -4.42, -2.14], "Al140": [4.29, -4.1, 0.08]}, "top, those over 0.1 Å from the start": {"H232": [0.0, 0.0, 0.0], "H231": [-0.24, -0.25, 0.79], "Al147": [-2.01, 0.32, 0.92], "In45": [1.16, 0.53, -1.97], "O114": [-2.32, -0.55, -0.69], "In48": [-1.0, -1.93, -1.76], "O190": [2.71, -0.74, -0.8], "Al151": [2.03, -2.2, -0.2], "O119": [-2.14, 2.06, 0.47], "O178": [-1.41, 0.93, 2.6], "O172": [0.67, -2.93, -1.03], "O115": [1.93, -2.1, 1.52], "Al121": [-0.69, 3.18, 0.42], "O194": [0.48, 3.18, -0.9], "O97": [-0.1, -0.88, -3.38], "Al127": [2.04, 2.9, 0.09], "Al130": [3.98, 0.37, -0.16], "O206": [-2.52, -3.21, -0.46], "O103": [-2.26, 1.63, -3.08], "In42": [-0.9, 3.3, -2.49], "O227": [3.29, -3.22, -0.98], "O117": [-1.8, 4.38, -0.7], "Al158": [-2.72, 1.65, 3.62], "O216": [2.77, 4.42, -0.59], "O183": [-4.15, 2.03, 2.51], "In46": [-3.23, -4.46, -2.1], "Al140": [4.21, -4.38, -0.02]}, "end, those over 0.1 Å from the start": {"H232": [-0.25, 1.0, -1.18], "H231": [-0.44, -0.65, 0.63], "Al147": [-1.84, 0.17, 0.83], "In45": [1.21, 0.63, -2.07], "O114": [-2.54, -0.62, -0.84], "O188": [0.81, 2.1, 1.15], "O190": [2.21, -0.71, -0.67], "O119": [-2.09, 1.95, 0.42], "Al121": [-0.66, 3.09, 0.42], "O194": [0.55, 3.42, -0.85], "O97": [-0.05, -0.84, -3.21], "Al127": [2.09, 2.95, 0.14], "O120": [-3.13, -0.88, 1.58], "Al130": [3.61, 0.2, -0.16], "In42": [-0.9, 3.3, -2.45], "O117": [-1.88, 4.32, -0.72], "Al160": [-3.68, 2.81, 0.77], "O216": [2.86, 4.43, -0.57], "In46": [-3.22, -4.45, -2.12], "Al140": [4.2, -4.31, -0.01]}}, "other_routes_in_r²SCAN": ["Its top lies 0.03 eV over the given one's.", "Its top lies 0.03 eV over the given one's."], "run_times": ["r²SCAN relaxation in our DFT code (230 atoms): 73 s on 16 vCPUs (AMD EPYC).", "r²SCAN single point with a search for lower states in our DFT code, 5 runs (229 to 231 atoms): 94 to 494 s each on 16 vCPUs (AMD EPYC, Intel Xeon).", "sketches of the reaction's routes from a model of springs: 5 s on 2 vCPUs (AMD EPYC).", "searches for saddles and their ends with a learned potential, and not DFT (231 atoms): 39 s on one shared H100.", "r²SCAN single point in our DFT code, 4 runs (231 atoms): 35 to 61 s each on 16 vCPUs (AMD EPYC, Intel Xeon).", "r²SCAN relaxation of a reaction's end in our DFT code, 9 runs (229 to 231 atoms): 54 to 178 s each on 16 vCPUs (AMD EPYC, Intel Xeon).", "search of the reaction's routes with the learned potential PET-MAD (231 atoms): 1,545 s on 16 vCPUs (AMD EPYC).", "r²SCAN elastic band in our DFT code, 3 runs (231 atoms): 946 to 1,598 s each on 16 vCPUs (AMD EPYC, Intel Xeon).", "HSE06 relaxation in our DFT code (230 atoms): 186 s on 16 vCPUs (AMD EPYC).", "HSE06 single point with a search for lower states in our DFT code (230 atoms): 371 s on 32 vCPUs (AMD EPYC).", "HSE06 relaxation of a reaction's end in our DFT code, 3 runs (229 to 231 atoms): 11 to 22 s each on one H200.", "HSE06 elastic band in our DFT code (231 atoms): 123 s on one H200.", "HSE06 single point with a search for lower states in our DFT code, 4 runs (229 to 231 atoms): 25 to 31 s each on one H200.", "HISS single point with a search for lower states in our DFT code, 4 runs (229 to 231 atoms): 42 to 50 s each on one H200.", "HISS single point with a search for lower states in our DFT code (230 atoms): 462 s on 32 vCPUs (AMD EPYC).", "RPBE single point with a search for lower states in our DFT code, 5 runs (229 to 231 atoms): 93 to 147 s each on 16 vCPUs (AMD EPYC, Intel Xeon).", "r²SCAN+rVV10 single point with a search for lower states in our DFT code, 5 runs (229 to 231 atoms): 81 to 247 s each on 16 vCPUs (AMD EPYC, Intel Xeon).", "r²SCAN displacements of hydrogen in our DFT code, 3 runs (231 atoms): 186 to 331 s each on 16 vCPUs (AMD EPYC, Intel Xeon)."]}